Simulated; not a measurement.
{"formula": "Y3In3HfSe8", "space_group": "R-3m", "property": "large polarons", "method": {"name": "r²SCAN+rVV10, by Fröhlich's model and Feynman's solution of it, from the band masses, the Born charges and the vibrations at Γ, with the response to a field in r²SCAN", "program": "dft", "known_error": "In our tests on six simple semiconductors and halides, the electrons' coupling lay within 20% of the value that follows from measurements in five (listed by Devreese, arXiv:cond-mat/0004497) and was half of it in CuCl (whose measured phonon we took from memory), and holes, edges of d or f bands and compounds of Pb, Bi or Po weren't tested."}, "notes": ["Spin–orbit coupling is left out. Where an edge is made of the levels of In or Hf or Se, other than s levels, it can change that carrier's mass severalfold, and the other values change with the mass.", "Masses are in electron masses, at the polar phonons' energy from each band edge, and α is the Fröhlich coupling. The model leaves out short-range forces, which can trap a carrier whatever its α.", "Here k is in the reciprocal vectors of the cell that is given."], "caution": "Some of these results are doubtful; see the notes after them.", "structure": {"cell": {"a": 8.061, "c": 23.005}, "sites": [["Y", "9d", 0.5, 0, 0.5], ["In", "9e", 0.5, 0, 0], ["Hf", "3b", 0, 0, 0.5], ["Se", "6c", 0, 0, 0.2371], ["Se", "18h", 0.1578, 0.8422, 0.5682]], "relaxed_in": "r²SCAN+rVV10", "starting_structure": "a calculated one from the Alexandria database"}, "values": {"electron_frohlich_coupling": 1.68, "electron_polaron_binding_meV": 34, "electron_polaron_mass_m_e": 0.79, "hole_frohlich_coupling": 1.06, "hole_polaron_binding_meV": 22, "hole_polaron_mass_m_e": 0.29, "mean_longitudinal_polar_phonon_meV": 21}, "ground_state": {"method": "r²SCAN+rVV10", "program": "dft", "energy_above_hull_meV_per_atom": 38, "magnetic_order": "none"}, "notes_on_the_results": {"notes": ["ε∞ is 8.37 and ε₀ is 25.6, and 1/ε∞ − 1/ε₀, as a mean over directions, is 0.0798. The longitudinal polar modes that screen most lie between 11 and 28 meV.", "Electrons, at the zone-boundary point k = (0, 0, 1.5): the conductivity mass is 0.52, and α uses ⟨√m⟩² = 0.63. Summed over the polar modes, α is 1.68, and with a mean phonon of 20 meV the length √(ħ/2mω) is 17.4 Å. The polaron is bound by 34.4 meV, and its mass is 0.79. With the band's anisotropy, the coupling adds to the polaron's mass, to first order, as α = 2.17 would in a round band. By direction and band, the masses run from about 0.33 to 6.0 or more, so one mass stands for them only roughly.", "Holes, at the zone-boundary point k = (0, 0, 1.5): the conductivity mass is 0.23, and α uses ⟨√m⟩² = 0.26. Summed over the polar modes, α is 1.06, and with a mean phonon of 21 meV the length √(ħ/2mω) is 26.6 Å. The polaron is bound by 22.4 meV, and its mass is 0.29. With the band's anisotropy, the coupling adds to the polaron's mass, to first order, as α = 1.23 would in a round band. By direction and band, the masses run from about 0.12 to 0.42 or more, so one mass stands for them only roughly.", "Each band within 0.12 eV of an edge is calculated out to 0.4 Å⁻¹ from it, and interpolated smoothly between the calculated directions. The conductivity mass is from the carriers' mean squared speed in those bands, by Boltzmann's weights. Their kT is set to two fifths of the phonons' energy, so that a parabolic band's current would be carried at that energy.", "For the coupling and the range of masses, a band is taken as a parabola in each direction, which understates α and the polaron's mass where it flattens further out. Where it doesn't reach the phonons' energy, the parabola is fitted where it comes nearest to that, and is rough. In the coupling, a split-off band counts by its Boltzmann factor at 300 K, or is left out if it's over 0.04 eV away and flat in some direction. A polaron's mass is the conductivity mass times the factor that Feynman's whole solution gives for the ellipsoid that best fits its band.", "With so narrow a calculated gap, ε∞ and a light band's mass can be far off, and the polarons' values with them.", "The remaining notes are on the crystal's structure and ground state.", "In r²SCAN+rVV10, a gap as narrow as this crystal's is often half the real one, or less."]}, "run_times": {"this_property": ["r²SCAN+rVV10 finite-difference Γ-point phonons with their ground state (15 atoms, 108 k-points): 4.3 min on 16 vCPUs (Intel Xeon).", "r²SCAN DFPT permittivity and Born charges with their ground state (15 atoms, 108 k-points, further k-points of its own for the field's response): 92 s on 16 vCPUs (AMD EPYC).", "r²SCAN+rVV10 single point with band energies (15 atoms, 4×4×4 k-mesh, bands at 56 k-points): 20 s on 16 vCPUs (Intel Xeon).", "Together these used 98 vCPU-minutes."]}}